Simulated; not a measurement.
{"material": "monolayer MoS₂ on Pd(110)", "family": "contacts to monolayer semiconductors", "design": {"channel": "MoS2", "contact": "Pd", "face": "(110)"}, "system": "monolayer MoS₂ on Pd(110)", "channel": "MoS₂", "contact": "Pd", "contact_structure": "fcc", "contact_face": "(110)", "method": "One unstrained sheet on a slab of the contact, relaxed in r²SCAN+rVV10 by our DFT code, with 0.1 eV of Gaussian smearing, from a structure that the learned potential PET-MAD had chosen and relaxed. The Fermi level and the electrostatic potential are from r²SCAN+rVV10 single points in our DFT code. The work of separation is from r²SCAN+rVV10 single points on the whole and its two parts, in our DFT code. The free sheet's HSE06 band edges, from our DFT code, with corrections for spin–orbit coupling and the k-mesh from r²SCAN+rVV10 in VASP 6.6.1 (our patched build), are placed by the electrostatic potential at the sheet's innermost atoms. The values are the cells' weighted mean. The sheet can shift the work function even of this contact's underside, so that is taken from a single point on each bare slab, with the contact's atoms left in place, in r²SCAN+rVV10 in our DFT code. The change in the vacuum level is counted from that bare underside too, so it includes any change that the sheet makes by moving the contact's top atoms.", "check_against_measurements": {"summary": "Against published spectra of 18 monolayers on clean conductors (such as those of Bruix et al.), hole barriers were 0.20 eV off (root mean square, and 0.64 at worst), and the change from one channel to another 0.13 eV off, while three monolayer transistors' electron barriers (Xing et al. and Liu et al.) were 0.16 to 0.63 eV under the calculated ones. The change from one contact to another is much less sure: in those spectra it was 0.23 eV off, no better than predicting no change (0.20), and in devices, mostly of thicker flakes that were calculated as one sheet, it was 0.34 eV off against 0.42, a gain that rests on one laboratory's series, with only 5 of 14 large calculated changes measured at half their size or more. One more measured contact gave no result, as its relaxation didn't settle. A later comparison, with one spectrum each of MoSSe, WSSe, PtTe₂, phosphorene, arsenene and PbI₂ (such as that of Sakano et al.), was worse: their hole barriers were 0.38 eV off (0.73 for phosphorene), and a change of channel 0.41 eV, against 0.73 for predicting none. Beyond those, only the dichalcogenides of Mo and W, PtSe₂, InSe and GaSe were compared. The other properties, the metallic compounds and most of the other contacts weren't.", "properties": {"electron barrier": {"bar": "missed, with an error of 0.23 eV in a change of contact in spectra, against 0.20 for predicting no change, though it met the bar in devices and, over all the spectra, for a change of channel", "least_change_taken_as_resolved": "0.45 eV"}, "hole barrier": {"bar": "missed, with an error of 0.23 eV in a change of contact in spectra, against 0.20 for predicting no change, though it met the bar in devices and, over all the spectra, for a change of channel", "least_change_taken_as_resolved": "0.45 eV"}}, "failed": {"a barrier's change between two contacts, against spectra": "an error in a change of 0.23 eV, against a bar of 0.40 and 0.20 for predicting no change, though it beat that against devices"}}, "limits": "This is an ideal, clean and static contact to an undoped sheet, unlike a metal that is evaporated straight onto one. The free sheet's edges are moved rigidly, which leaves out the contact's screening of the gap and the mixing of their states. Barriers read from transistors can be far lower. Only pure Fe, Co and Ni have spin, and no charge density wave is looked for, though a contact's free top layer can relax into one. A thin slab's work function and the change in its vacuum level swing with its thickness, and the sheet can settle differently on each slab. Here the two slabs' changes are 0.22 eV apart (4.5% of the work function).", "caution": "Some of these results are doubtful; see the notes after them.", "definitions": "The electron barrier is the sheet's conduction edge less the Fermi level, and the hole barrier the Fermi level less its valence edge. The spacing is between the two facing planes of atoms. The work of separation parts the two without letting either relax.", "free_sheet": {"structure": "2H", "lattice_A": [3.172, 3.172], "ionisation_energy_eV": 6.305, "electron_affinity_eV": 4.228}, "values": {"electron_barrier_eV": 0.904, "hole_barrier_eV": 1.174, "work_function_of_slab_underside_eV": 4.863, "vacuum_level_change_on_adding_sheet_eV": 0.222, "rigid_work_of_separation_J_per_m2": 1.644, "spacing_between_outer_planes_A": 2.149}, "cells": [{"contact_thickness": "6 planes", "contact_strains": [0.0196, -0.001], "area_A2": 43.58, "weight": 0.5, "values": {"electron_barrier_eV": 0.919, "hole_barrier_eV": 1.159, "work_function_of_slab_underside_eV": 4.768, "vacuum_level_change_on_adding_sheet_eV": 0.332, "rigid_work_of_separation_J_per_m2": 1.688, "spacing_between_outer_planes_A": 2.15}, "largest_force_eV_per_A": 0.024, "structure_from_learned_potential": {"cell_A": [[0.0, 5.495, 0.0], [-7.931, -2.747, 0.0], [0.0, 0.0, 26.023]], "symbols": ["Mo", "S", "S", "Mo", "S", "S", "Mo", "S", "S", "Mo", "S", "S", "Mo", "S", "S", "Pd", "Pd", "Pd", "Pd", "Pd", "Pd", "Pd", "Pd", "Pd", "Pd", "Pd", "Pd", "Pd", "Pd", "Pd", "Pd", "Pd", "Pd", "Pd", "Pd", "Pd", "Pd", "Pd", "Pd"], "positions_A": [[-9.462, 3.709, 17.446], [-9.456, 5.526, 19.022], [-9.426, 5.517, 15.862], [-6.274, 3.711, 17.446], [-6.28, 5.527, 19.023], [-6.302, 5.519, 15.86], [-7.867, 6.433, 17.467], [-7.868, 8.286, 19.005], [-7.869, 8.273, 15.922], [-3.097, 3.696, 17.454], [-3.112, 5.533, 19.01], [-3.135, 5.524, 15.892], [-4.707, 6.442, 17.457], [-4.692, 8.282, 19.009], [-4.672, 8.27, 15.899], [0.008, 0.007, 13.675], [-3.895, 0.005, 13.715], [-0.013, 2.756, 13.852], [-4.028, 2.753, 13.7], [-5.958, 1.358, 12.397], [-1.972, 4.108, 12.395], [-5.959, -1.354, 12.401], [-1.971, 1.39, 12.398], [-3.965, 0.0, 11.043], [0.0, 2.747, 11.043], [-3.965, 2.747, 11.043], [0.0, 0.0, 11.043], [-1.983, 4.121, 9.662], [-5.948, -1.374, 9.662], [-1.983, 1.374, 9.662], [-5.948, 1.374, 9.662], [0.0, 2.747, 8.245], [-3.965, 2.747, 8.245], [0.0, 0.0, 8.245], [-3.965, 0.0, 8.245], [-5.948, -1.374, 7.0], [-1.983, 1.374, 7.0], [-5.948, 1.374, 7.0], [-1.983, 4.121, 7.0]]}, "structure_after_dft": {"cell_A": [[0.0, 5.495, 0.0], [-7.931, -2.747, 0.0], [0.0, 0.0, 26.023]], "symbols": ["Mo", "S", "S", "Mo", "S", "S", "Mo", "S", "S", "Mo", "S", "S", "Mo", "S", "S", "Pd", "Pd", "Pd", "Pd", "Pd", "Pd", "Pd", "Pd", "Pd", "Pd", "Pd", "Pd", "Pd", "Pd", "Pd", "Pd", "Pd", "Pd", "Pd", "Pd", "Pd", "Pd", "Pd", "Pd"], "positions_A": [[-9.468, 3.707, 17.431], [-9.454, 5.524, 18.998], [-9.428, 5.517, 15.845], [-6.277, 3.709, 17.431], [-6.288, 5.524, 19.0], [-6.307, 5.517, 15.847], [-7.87, 6.433, 17.446], [-7.872, 8.284, 18.983], [-7.873, 8.276, 15.898], [-3.097, 3.695, 17.442], [-3.119, 5.532, 18.99], [-3.144, 5.52, 15.873], [-4.714, 6.441, 17.444], [-4.693, 8.281, 18.989], [-4.67, 8.27, 15.878], [0.008, 0.001, 13.66], [-3.892, 0.004, 13.703], [-0.011, 2.755, 13.82], [-4.035, 2.748, 13.689], [-5.96, 1.358, 12.404], [-1.969, 4.11, 12.405], [-5.958, -1.348, 12.411], [-1.974, 1.395, 12.406], [-3.965, 0.0, 11.03], [0.0, 2.747, 11.03], [-3.965, 2.747, 11.03], [0.0, 0.0, 11.03], [-1.983, 4.121, 9.684], [-5.948, -1.374, 9.684], [-1.983, 1.374, 9.684], [-5.948, 1.374, 9.684], [0.0, 2.747, 8.257], [-3.965, 2.747, 8.257], [0.0, 0.0, 8.257], [-3.965, 0.0, 8.257], [-5.948, -1.374, 7.037], [-1.983, 1.374, 7.037], [-5.948, 1.374, 7.037], [-1.983, 4.121, 7.037]]}}, {"contact_thickness": "7 planes", "contact_strains": [0.0196, -0.001], "area_A2": 43.58, "weight": 0.5, "values": {"electron_barrier_eV": 0.889, "hole_barrier_eV": 1.189, "work_function_of_slab_underside_eV": 4.959, "vacuum_level_change_on_adding_sheet_eV": 0.112, "rigid_work_of_separation_J_per_m2": 1.6, "spacing_between_outer_planes_A": 2.148}, "largest_force_eV_per_A": 0.031, "structure_from_learned_potential": {"cell_A": [[0.0, 5.495, 0.0], [-7.931, -2.747, 0.0], [0.0, 0.0, 27.406]], "symbols": ["Mo", "S", "S", "Mo", "S", "S", "Mo", "S", "S", "Mo", "S", "S", "Mo", "S", "S", "Pd", "Pd", "Pd", "Pd", "Pd", "Pd", "Pd", "Pd", "Pd", "Pd", "Pd", "Pd", "Pd", "Pd", "Pd", "Pd", "Pd", "Pd", "Pd", "Pd", "Pd", "Pd", "Pd", "Pd", "Pd", "Pd", "Pd", "Pd"], "positions_A": [[-9.434, 3.707, 18.83], [-9.428, 5.525, 20.403], [-9.397, 5.516, 17.246], [-6.246, 3.71, 18.829], [-6.252, 5.525, 20.406], [-6.271, 5.517, 17.244], [-7.838, 6.432, 18.85], [-7.84, 8.284, 20.389], [-7.84, 8.272, 17.304], [-3.069, 3.694, 18.836], [-3.083, 5.53, 20.394], [-3.105, 5.521, 17.273], [-4.678, 6.439, 18.84], [-4.663, 8.28, 20.392], [-4.646, 8.268, 17.282], [0.01, 0.01, 15.054], [-3.904, 0.0, 15.099], [-0.014, 2.759, 15.225], [-4.017, 2.748, 15.078], [-5.957, 1.358, 13.785], [-1.972, 4.109, 13.783], [-5.957, -1.356, 13.79], [-1.973, 1.387, 13.785], [-3.965, 0.0, 12.411], [0.0, 2.747, 12.411], [-3.965, 2.747, 12.411], [0.0, 0.0, 12.411], [-1.983, 4.121, 11.039], [-5.948, -1.374, 11.039], [-1.983, 1.374, 11.039], [-5.948, 1.374, 11.039], [0.0, 2.747, 9.674], [-3.965, 2.747, 9.674], [0.0, 0.0, 9.674], [-3.965, 0.0, 9.674], [-5.948, -1.374, 8.254], [-1.983, 1.374, 8.254], [-5.948, 1.374, 8.254], [-1.983, 4.121, 8.254], [-3.965, 2.747, 7.0], [0.0, 0.0, 7.0], [-3.965, 0.0, 7.0], [0.0, 2.747, 7.0]]}, "structure_after_dft": {"cell_A": [[0.0, 5.495, 0.0], [-7.931, -2.747, 0.0], [0.0, 0.0, 27.406]], "symbols": ["Mo", "S", "S", "Mo", "S", "S", "Mo", "S", "S", "Mo", "S", "S", "Mo", "S", "S", "Pd", "Pd", "Pd", "Pd", "Pd", "Pd", "Pd", "Pd", "Pd", "Pd", "Pd", "Pd", "Pd", "Pd", "Pd", "Pd", "Pd", "Pd", "Pd", "Pd", "Pd", "Pd", "Pd", "Pd", "Pd", "Pd", "Pd", "Pd"], "positions_A": [[-9.441, 3.705, 18.805], [-9.426, 5.522, 20.372], [-9.401, 5.515, 17.22], [-6.25, 3.706, 18.805], [-6.261, 5.521, 20.375], [-6.278, 5.516, 17.223], [-7.842, 6.43, 18.82], [-7.845, 8.281, 20.357], [-7.846, 8.274, 17.273], [-3.07, 3.693, 18.817], [-3.091, 5.53, 20.365], [-3.118, 5.518, 17.246], [-4.686, 6.438, 18.819], [-4.665, 8.279, 20.364], [-4.643, 8.268, 17.255], [0.011, 0.004, 15.036], [-3.892, 0.003, 15.083], [-0.009, 2.757, 15.2], [-4.033, 2.748, 15.063], [-5.96, 1.358, 13.776], [-1.969, 4.111, 13.775], [-5.955, -1.347, 13.781], [-1.973, 1.396, 13.779], [-3.965, 0.0, 12.409], [0.0, 2.747, 12.409], [-3.965, 2.747, 12.409], [0.0, 0.0, 12.409], [-1.983, 4.121, 11.043], [-5.948, -1.374, 11.043], [-1.983, 1.374, 11.043], [-5.948, 1.374, 11.043], [0.0, 2.747, 9.692], [-3.965, 2.747, 9.692], [0.0, 0.0, 9.692], [-3.965, 0.0, 9.692], [-5.948, -1.374, 8.268], [-1.983, 1.374, 8.268], [-5.948, 1.374, 8.268], [-1.983, 4.121, 8.268], [-3.965, 2.747, 7.052], [0.0, 0.0, 7.052], [-3.965, 0.0, 7.052], [0.0, 2.747, 7.052]]}}], "notes_on_the_results": {"notes": ["the sheet is chemically bound, by over 1 J/m², so mixed states may lie in its gap, and the barriers only say where the free sheet's edges would lie"]}, "run_times": ["starting structure from the learned potential PET-MAD, 2 runs (39 to 43 atoms): 43 to 44 s each on 16 vCPUs (AMD EPYC).", "r²SCAN+rVV10 relaxation in our DFT code, 2 runs (39 to 43 atoms): 152 to 166 s each on 16 vCPUs (AMD EPYC).", "r²SCAN+rVV10 single point in our DFT code, 2 runs (39 to 43 atoms): 91 to 101 s each on 16 vCPUs (AMD EPYC).", "r²SCAN+rVV10 single points on the whole and its two parts in our DFT code, 2 runs (39 to 43 atoms): 86 to 125 s each on 16 vCPUs (AMD EPYC, Intel Xeon).", "single point in r²SCAN+rVV10, in our DFT code, 2 runs (24 to 28 atoms): 115 to 203 s each on 8 vCPUs (Intel Xeon)."]}